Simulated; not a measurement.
{"formula": "Cu3NbSe4", "space_group": "P-43m", "property": "the gap and the moments in a hybrid functional", "method": {"name": "a hybrid functional, starting from the crystal as relaxed in r²SCAN", "program": "dft", "settings": {"hybrid": "PBE0"}, "run_in": "PBE0", "as_run": ["The DFT code calculated the crystal as relaxed in r²SCAN, with no atom moved, in PBE0, which has 25% exact exchange at every range, with the rest of exchange and correlation from PBE."], "in_general": "Bands and any moments are made self-consistent in the hybrid from the ground state's magnetic order, with atoms held and without spin–orbit coupling. The less a crystal screens, the more exact exchange it needs. In our tests against 125 nonmagnetic solids' measured gaps, HSE06 was mostly nearer where PBE0 gave under 5 eV, which averaged 0.5 too wide. PBE0 was nearer above. Beyond 6.5 eV both fell short. The DFT code gives the levels and the moments, and our own scripts find the band edges among them."}, "notes": ["The DFT code calculated the crystal as relaxed in r²SCAN, with no atom moved, in PBE0, which has 25% exact exchange at every range, with the rest of exchange and correlation from PBE."], "structure": {"cell": {"a": 5.663}, "sites": [["Cu", "3c", 0, 0.5, 0.5], ["Nb", "1b", 0.5, 0.5, 0.5], ["Se", "4e", 0.2505, 0.2505, 0.2505]], "relaxed_in": "r²SCAN", "starting_structure": "a calculated one from the Materials Project"}, "values": {"band_gap_by_PBE0_in_eV": 2.9}, "notes_on_the_results": {"notes": ["Band gap (PBE0): 2.90 eV, indirect, from R to X. The least direct gap is 3.44 eV, at a point near k = (0.5, 0.5, 0.27). r²SCAN's own gap is 1.54 eV, and its least direct gap is 1.98 eV. Here k is in the reciprocal axes of the conventional cell."]}, "run_times": {"this_calculation": ["PBE0 single point with band energies (8 atoms, 54 k-points, bands at 3 k-points): 19 s on 16 vCPUs (AMD EPYC)."]}}